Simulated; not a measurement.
{"formula": "Ag2W2O7", "space_group": "P-1", "property": "point defect", "of": {"defect": "interstitial H"}, "method": {"name": "DD-RSH-CAM supercell at one k-point, with the atoms held where r²SCAN left them after a search in PBEsol, and corrected for its size", "program": "VASP 6.6.1, with our DFT code for the band gap and the permittivities, and pydefect 0.10.1 for the correction", "known_error": "Hydrogen's levels were 0.13 eV from measured ones on average in eight semiconductors."}, "notes": ["Charges from +1 to −1 were calculated, in a supercell of 88 atoms whose images lie 10.1 Å apart. There, at one mean-value k-point, away from Γ, VASP relaxed twelve defect structures with PBEsol, and then, with r²SCAN, the best at each charge that the defect held. A relaxation stops, often at its first step in the second functional, once it is predicted to gain under 4 meV more in the first or 8 meV in the second, and that gain is counted. One that runs out of steps may have up to 50 meV left. The size correction (after Kumagai and Oba) uses a static permittivity of 10 to 21 by axis.", "Only its likeliest places were calculated, so a lower one may have been missed. Only the nearest neighbours are listed, so longer bonds may be left out.", "The remaining notes are on the crystal's structure and ground state.", "r²SCAN puts Cu's and Ag's filled d levels too high, so such a compound's gap is typically 0.8 to 1.5 eV too narrow, and can close."], "caution": "Some of these results are doubtful; see the notes after them.", "values": {"host_band_gap_eV": 3.98, "stable_charges": [1, 0, -1], "transition_levels": [{"charges": "+1/0", "above_valence_band_eV": 3.16, "below_conduction_band_eV": 0.83}, {"charges": "0/-1", "above_valence_band_eV": 3.41, "below_conduction_band_eV": 0.58}]}, "structure": {"cell": {"a": 6.014, "b": 7.084, "c": 7.605, "alpha": 72.55, "beta": 85.53, "gamma": 76.52}, "sites": [["Ag", "2i", 0.2212, 0.2132, 0.2452], ["Ag", "2i", 0.2237, 0.835, 0.539], ["W", "2i", 0.2321, 0.2465, 0.7239], ["W", "2i", 0.2254, 0.7906, 0.046], ["O", "2i", 0.0733, 0.7865, 0.2954], ["O", "2i", 0.1075, 0.1426, 1.0018], ["O", "2i", 0.1654, 0.5052, 0.6983], ["O", "2i", 0.2771, 0.5361, 0.0686], ["O", "2i", 0.2987, 0.9016, 0.8046], ["O", "2i", 0.3424, 0.2271, 0.5051], ["O", "2i", 0.482, 0.816, 0.1536]], "relaxed_in": "r²SCAN", "starting_structure": "a measured one from the Crystallography Open Database"}, "ground_state": {"method": "r²SCAN", "program": "our DFT code", "energy_above_hull_meV_per_atom": 0, "magnetic_order": "none"}, "notes_on_the_results": {"notes": ["VASP then ran DD-RSH-CAM on four of the defect's structures and on the perfect cell, with the atoms held. Those are the states that were stable in r²SCAN or might become so, and the hybrid hasn't tested any other charge. The valence-band top is the perfect cell's highest level, moved by r²SCAN's step from its k-point to the true top, and the gap of 4.0 eV is DD-RSH-CAM's by our DFT code. These values leave out spin–orbit coupling, which narrows the ground state's gap by 0.03 eV. DD-RSH-CAM's share of exact exchange falls from 100% at short range to 20% at long range, which is the inverse of the crystal's electronic permittivity, and is half way between at 0.3 Å. Where a band edge is made of d levels whose shell isn't full, DD-RSH-CAM's gap can be far too wide: by 1 to 3 eV in the monoxides from MnO to NiO (Liu et al., 2020, J. Phys.: Condens. Matter 32, 015502). In our tests it is 0.7 eV too wide in TiO₂, whose shell is empty, and in LiCoO₂, whose cobalt has no moment, it is 6.5 eV where HSE06 gives 4.2.", "As the Fermi level rises through the gap, the defect's charge goes from +1 to 0, then −1. (+1/0) lies 3.16 eV above the valence-band top and 0.83 eV below the conduction-band bottom. (0/−1) lies 3.41 eV above the valence-band top and 0.58 eV below the conduction-band bottom.", "Counting from the valence-band top, the study from r²SCAN's energies, in HSE06's gap of 2.9 eV, has (+1/−1) at 2.18 eV. That puts (+1/−1) 0.68 eV below HSE06's conduction-band bottom.", "At a charge of +1, it has 1 O at 0.98 Å. At a charge of 0, with one unpaired electron and 48% of the atoms' spin on one W, it has 1 O at 0.98 Å. At a charge of −1, it has 3 Ag at 1.75 to 1.81 Å.", "At a charge of 0, DD-RSH-CAM leaves a force of 1.2 eV/Å, net of any in the perfect cell, on an atom, so that state might gain up to some tenths of an eV by relaxing.", "The remaining notes are on the crystal's structure and ground state.", "The crystal's relaxation moved far from the starting structure."]}, "run_times": {"this_property": ["Our DFT code, r²SCAN DFPT permittivity and Born charges with their ground state (22 atoms, 60 k-points, further k-points of its own for the field's response): 8 s on one H100 GPU.", "Our DFT code, RPA@r²SCAN dielectric matrix at one q-point with its ground state (22 atoms, 2 k-points, 1,254 empty bands, 150 eV screening cutoff): 21 s on 16 vCPUs (AMD EPYC).", "Our DFT code, DD-RSH-CAM single point (22 atoms, 36 k-points): 2.2 min on 16 vCPUs (AMD EPYC).", "Our DFT code, DD-RSH-CAM's screened stand-in single point with band energies (22 atoms, 36 k-points, bands at 1 k-point): 5.0 min on 16 vCPUs (AMD EPYC).", "Our DFT code, r²SCAN single point (22 atoms, 36 k-points): 13 s on 4 vCPUs (Intel Xeon 6975P-C).", "Our DFT code, HSE06 single point with band energies (22 atoms, 36 k-points, bands at 1 k-point): 2.8 min on 16 vCPUs (AMD EPYC).", "Our DFT code, r²SCAN single point with band energies (22 atoms, 72 k-points, bands at 4 k-points): 19 s on 4 vCPUs (AMD EPYC 9R45).", "Our DFT code, r²SCAN DFPT Γ-point phonons, permittivity and Born charges with their ground state (22 atoms, 60 k-points, further k-points of its own for the field's response): 10 s on one H100 GPU.", "pydefect, finite-size charge corrections, 22 runs: 2 to 9 s each on 4 vCPUs, summing to 85 s.", "Its runs, timed or not, include those on the perfect crystal, and the semilocal search for the defect's structures."]}}